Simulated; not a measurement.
{"formula": "Ba3SrPa2O9", "space_group": "C2", "property": "band gap under pressure", "method": {"name": "r²SCAN, from cells of slightly less and more volume with the shape and atoms relaxed, at 0 K", "program": "dft", "known_error": "In our tests of r²SCAN on nine mostly stiff crystals without moments, the gap's dE/d ln V was on average 1.0 eV from the measured one and its dE/dP 7 meV per GPa, though a soft crystal's error per GPa can be many times that."}, "notes": ["The slopes leave out spin–orbit coupling, which can change them.", "The remaining notes are on the crystal's structure and ground state.", "Few compounds of Pa have been made, so a missing competing phase is likelier than usual.", "Where empty 5f levels set the gap, that in r²SCAN can be far narrower than a hybrid functional's, and we haven't tested it against measurement.", "With spin–orbit coupling a gap in r²SCAN is usually too narrow, so it needn't be nearer the real one than the gap without."], "structure": {"cell": {"a": 10.737, "b": 6.327, "c": 7.782, "beta": 90.78}, "sites": [["Ba", "2a", 0, 0, 0], ["Ba", "4c", 0.1583, 0.4833, 0.66], ["Sr", "2b", 0, 0.9749, 0.5], ["Pa", "4c", 0.1722, 0.4894, 0.1631], ["O", "2a", 0, 0.5695, 0], ["O", "4c", 0.0689, 0.2618, 0.3052], ["O", "4c", 0.1371, 0.7173, 0.356], ["O", "4c", 0.1576, 0.8947, 0.7241], ["O", "4c", 0.2145, 0.2449, 0.9633]], "relaxed_in": "r²SCAN", "starting_structure": "a guess, made by putting other elements into another crystal's structure, and relaxing or resizing it with learned potentials"}, "values": {"gap_slope_with_pressure_meV_per_GPa": 10.0, "gap_slope_with_log_volume_eV": -1.01, "least_direct_gap_slope_with_log_volume_eV": -1.04, "hydrostatic_bulk_modulus_GPa": 102}, "ground_state": {"method": "r²SCAN", "program": "dft", "energy_above_hull_meV_per_atom": 0, "band_gap_eV": 3.68, "band_gap_with_spin_orbit_eV": 3.3, "magnetic_order": "none"}, "notes_on_the_results": {"notes": ["With 2% less and more volume (steps of 0.02 in ln V), and the shape and atoms relaxed, the pressure changes by +2.12 and −1.94 GPa, which is a bulk modulus of 102 GPa. Each 1% of volume changes a by 0.39%, b by 0.27% and c by 0.33%, and the angles too.", "The r²SCAN gap changes by +20 meV when squeezed and by −21 meV when stretched, so dE/d ln V is −1.01 eV and dE/dP is 10.0 meV per GPa.", "The least direct gap changes by +21 meV when squeezed and by −21 meV when stretched, so its dE/d ln V is −1.04 eV and its dE/dP is 10.2 meV per GPa.", "The remaining notes are on the crystal's structure and ground state.", "The crystal's relaxation began in space group P1 with 15 atoms in the primitive cell, and ended within 0.03 Å of the higher symmetry of space group C2."]}, "run_times": {"this_property": ["r²SCAN relaxation in a fixed cell, 9 runs (15 atoms, 144 k-points): from 15 s (1 step) to 1.8 min (5 steps) on 16 vCPUs, summing to 5.9 min.", "r²SCAN single point with band energies, 3 runs (15 atoms, 48 k-points, bands at 67 k-points): 9 to 22 s each on 16 vCPUs, summing to 52 s.", "Together these used 1.8 vCPU-hours."]}}